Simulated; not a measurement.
{"formula": "C10H16Br2N2O2S", "space_group": "P-1", "property": "relaxed structure and formation energy", "method": {"name": "r²SCAN+rVV10", "program": "dft", "known_error": "On molecular and organic crystals with hydrogen in our tests, none with a Hubbard U, it put 14 formation energies 0.1 eV per atom below their measured enthalpies, and made volumes 5% too small, on average. Its competing phases and elements may have used any of our builds. Put on one zero, their energies agreed within 0.13 meV per atom in nine of ten, but about one magnetic run in fifty ended in another state."}, "notes": ["The hull is built from a list of measured and predicted phases of these elements, in the same method. Most of those were relaxed by a learned potential and then loosely by DFT, which in a few left the potential's cell as it was.", "The formation energy leaves out zero-point energy, which matters with so much hydrogen.", "The cohesive energy is relative to free atoms, and not to free molecules.", "An organic compound can lie far above the hull and still keep, since its bonds change only over high barriers.", "The groups are judged by their atoms' distances, and leave out bonds to metals.", "A label such as C1 counts that element's sites, in the structure's order.", "The formation energy is relative to graphite, H₂ molecules, O₂ molecules, N₂ molecules, orthorhombic S₈ and solid Br₂.", "Our list of phases has no other structure of this formula, so none was compared.", "In a crystal of molecules, the gap in r²SCAN+rVV10 was typically 35 to 45% narrower than by G₀W₀ in our tests."], "values": {"formation_energy_eV_per_atom": -0.227, "energy_above_hull_meV_per_atom": 224, "cohesive_energy_eV_per_atom": 4.34, "band_gap_eV": 3.88, "gap_is_direct": true, "least_direct_gap_eV": 3.88, "density_g_per_cm3": 1.99, "volume_Å3_per_atom": 9.81, "magnetic_order": "none", "covalent_groups_of_non_metals_per_formula_unit": {"C10H16BrN2O2S": 1}, "dimensions_of_bonding": 0, "is_polar": false, "nearest_neighbours_Å": {"C–H": 1.08, "C–O": 1.23, "C–N": 1.35, "C–S": 1.81, "C–Br": 1.97, "H–Br": 2.51}, "neighbours": {"C1 and C8": "1 O at 1.23 Å, 1 N at 1.35 Å and 1 C at 1.50 Å", "C2, C7, C9 and C10": "2 H at 1.09 Å (107 to 108° apart), 1 N at 1.45 to 1.47 Å and 1 C at 1.53 to 1.54 Å (N–C–C 110 to 115°)", "C3, C4 and C5": "2 H at 1.09 to 1.10 Å (108 to 111° apart), 1 C at 1.50 to 1.54 Å and 1 S at 1.81 to 1.84 Å (C–C–S 110 to 122°)", "C6": "2 H at 1.08 and 1.09 Å (111° apart), 1 C at 1.50 Å and 1 Br at 1.97 Å (C–C–Br 109°)", "H1, H2, H3, H4, H5, H6, H7, H8, H9, H10, H11, H12, H13, H14, H15 and H16": "1 C at 1.08 to 1.10 Å", "O1 and O2": "1 C at 1.23 Å", "N1 and N2": "3 C at 1.35 to 1.47 Å", "S": "3 C (2 at 1.81 and 1 at 1.84 Å)", "Br1": "1 H at 2.51 Å", "Br2": "1 C at 1.97 Å"}, "lowest_mixture_of_other_formulas": [{"formula": "NH4Br", "space_group": "P-43m", "share_of_atoms": 0.364, "formation_energy_eV_per_atom": -0.6, "structure_is_from": "the Materials Project"}, {"formula": "C", "share_of_atoms": 0.273}, {"formula": "H2O", "space_group": "R-3", "share_of_atoms": 0.182, "formation_energy_eV_per_atom": -1.067, "structure_is_from": "the Materials Project"}, {"formula": "CH4", "space_group": "I-43m", "share_of_atoms": 0.151, "formation_energy_eV_per_atom": -0.258, "structure_is_from": "the Materials Project"}, {"formula": "S", "share_of_atoms": 0.03}], "energy_above_that_mixture_meV_per_atom": 224}, "structure": {"cell": {"a": 7.161, "b": 9.379, "c": 10.036, "alpha": 87.11, "beta": 75.67, "gamma": 82.54}, "sites": [["C", "2i", 0.0547, 0.1927, 0.1703], ["C", "2i", 0.1285, 0.8354, 0.5924], ["C", "2i", 0.147, 0.3, 0.2306], ["C", "2i", 0.1782, 0.6753, 0.5569], ["C", "2i", 0.1791, 0.5079, 0.8091], ["C", "2i", 0.2149, 0.8229, 0.114], ["C", "2i", 0.2174, 0.9444, 0.791], ["C", "2i", 0.2611, 0.692, 0.0258], ["C", "2i", 0.3623, 0.5755, 0.8086], ["C", "2i", 0.3877, 0.8413, 0.819], ["H", "2i", 0.002, 0.8777, 0.5535], ["H", "2i", 0.0762, 0.8155, 0.1873], ["H", "2i", 0.0724, 0.5225, 0.9068], ["H", "2i", 0.1335, 0.9982, 0.8841], ["H", "2i", 0.1415, 0.6571, 0.4604], ["H", "2i", 0.2165, 0.2563, 0.3122], ["H", "2i", 0.2158, 0.9262, 0.0606], ["H", "2i", 0.2464, 0.3538, 0.1503], ["H", "2i", 0.2175, 0.3929, 0.7914], ["H", "2i", 0.2506, 0.8913, 0.5384], ["H", "2i", 0.2714, 0.0266, 0.7154], ["H", "2i", 0.3313, 0.6363, 0.5462], ["H", "2i", 0.447, 0.5976, 0.7052], ["H", "2i", 0.4517, 0.4933, 0.8543], ["H", "2i", 0.4658, 0.8952, 0.8785], ["H", "2i", 0.4885, 0.812, 0.7209], ["O", "2i", 0.1031, 0.1682, 0.0462], ["O", "2i", 0.2306, 0.5732, 0.0799], ["N", "2i", 0.0889, 0.866, 0.7386], ["N", "2i", 0.331, 0.7067, 0.8885], ["S", "2i", 0.0364, 0.5613, 0.682], ["Br", "2i", 0.3057, 0.2625, 0.5386], ["Br", "2i", 0.4062, 0.8146, 0.2262]], "relaxed_in": "r²SCAN+rVV10", "before_relaxation": {"source": "a measured one from the Crystallography Open Database", "space_group": "P-1", "cell": {"a": 7.265, "b": 9.503, "c": 10.074, "alpha": 86.67, "beta": 75.55, "gamma": 83.07}, "sites": [["C", "2i", 0.0452, 0.1928, 0.1719], ["C", "2i", 0.1368, 0.8354, 0.5883], ["C", "2i", 0.1375, 0.3001, 0.2297], ["C", "2i", 0.1824, 0.6772, 0.5554], ["C", "2i", 0.1873, 0.5085, 0.8044], ["C", "2i", 0.2144, 0.8203, 0.1135], ["C", "2i", 0.226, 0.9432, 0.7867], ["C", "2i", 0.2591, 0.6925, 0.0239], ["C", "2i", 0.3633, 0.5786, 0.8068], ["C", "2i", 0.3902, 0.8409, 0.8181], ["H", "2i", 0.0242, 0.8743, 0.5539], ["H", "2i", 0.0864, 0.819, 0.1771], ["H", "2i", 0.1004, 0.5173, 0.8971], ["H", "2i", 0.1539, 0.9925, 0.871], ["H", "2i", 0.1585, 0.6631, 0.4648], ["H", "2i", 0.2091, 0.2522, 0.2943], ["H", "2i", 0.2143, 0.9084, 0.056], ["H", "2i", 0.2293, 0.3451, 0.1545], ["H", "2i", 0.2291, 0.406, 0.7914], ["H", "2i", 0.2463, 0.8858, 0.538], ["H", "2i", 0.2781, 0.0156, 0.7173], ["H", "2i", 0.3198, 0.6484, 0.5491], ["H", "2i", 0.4287, 0.6029, 0.7111], ["H", "2i", 0.4518, 0.5084, 0.8434], ["H", "2i", 0.4533, 0.889, 0.8765], ["H", "2i", 0.4859, 0.8183, 0.7311], ["O", "2i", 0.0952, 0.1652, 0.0504], ["O", "2i", 0.2272, 0.5752, 0.0793], ["N", "2i", 0.0977, 0.8651, 0.7351], ["N", "2i", 0.3297, 0.7078, 0.8878], ["S", "2i", 0.0428, 0.5646, 0.6816], ["Br", "2i", 0.2994, 0.2637, 0.5357], ["Br", "2i", 0.4101, 0.8143, 0.2175]]}}, "measured": ["Measured at 150 K: a = 7.265 Å, b = 9.503 Å, c = 10.074 Å, α = 86.67°, β = 75.55° and γ = 83.07° (Blake et al., Acta Crystallographica C, 2004; COD 2013863). The relaxed volume is 3.1% smaller. In the measured cell, the relaxed fractional coordinates put every atom but H within 0.09 Å of its measured place, and every H within 0.21 Å. A measured place of H is often rough, above all where it was found with X-rays, which hardly see H and put it too near the atom that it is bonded to."], "notes_on_the_results": {"notes": ["DFT reaches this structure both by itself and after a learned potential has taken the relaxation's first steps. No distortion of lower symmetry was looked for, except any that an order of spins or orbitals brings, so the crystal may be unstable against one.", "The strongest bonds, judged by their lengths, form separate C₁₀H₁₆O₂N₂SBr groups and single Br atoms, and the shortest contact between those is H–H at 1.96 Å. That joins two of one kind of part, and not parts of different kinds. Between atoms other than H it is C–O at 2.96 Å.", "No moments survive from a start with parallel spins.", "The band gap is direct, at the zone-boundary point k = (0, 0.5, 0.5). Here k is in the reciprocal axes of the conventional cell."]}, "run_times": {"relaxation_and_ground_state": ["The learned potential PET-MAD, first guess at the structure, which DFT may not use (66 atoms): 48 s on 4 vCPUs (AMD EPYC).", "r²SCAN+rVV10 single point, 2 runs (66 atoms, 18 k-points, spin-polarised): 15 to 16 s each on 16 vCPUs (AMD EPYC).", "r²SCAN+rVV10 relaxation, 3 runs (66 atoms): from 20 s (60 k-points, 2 steps) to 44 s (18 k-points, 15 steps) on 16 vCPUs, summing to 92 s.", "r²SCAN+rVV10 single point with band energies, 3 runs (66 atoms, 18 k-points): from 21 s (bands at 38 k-points) to 38 s (bands at 96 k-points) on 16 vCPUs, summing to 90 s.", "Together these used 60 vCPU-minutes."]}}